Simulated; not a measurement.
{"reaction": "BMe2F → BMeF + Me", "what": "Loss of Me from fluorodimethylborane as a radical, in the gas", "ligands": {"Me": "methyl"}, "about": "Each species is calculated as one uncharged molecule in vacuum, in its lowest form found, whatever its form in a real solid, liquid or vapour. Molecules are chosen to fill series, and some have never been made.", "series": ["Loss of Me from MMe2F as a radical, in the gas", "Loss of X from BFX2 as a radical, in the gas", "Loss of Me from BMe2Z as a radical, in the gas", "Loss of Me from BMeₙF₃₋ₙ as a radical, in the gas"], "method": {"program": "The DFT code, in Gaussian basis sets, with all electrons and scalar relativity (X2C).", "structures": "Shapes, conformers and spins were searched with the learned potential OrbMol-v2. The lowest few of each spin were then relaxed in PBE0-D3(BJ), which also gave the harmonic vibrations. That used x2c-TZVPPall on C and H, and the energies' basis on other atoms.", "energies": "Single points on those structures, each with a search for lower electronic states, in x2c-TZVPPall (quadruple zeta from K on) with added diffuse functions, and with no counterpoise correction. Open shells are unrestricted, and so is a singlet where that lowers it. Each species has the spin that is lowest in ωB97M-V, which is the main method. ωB97M(2) is a double hybrid.", "CCSD(T)": "On restricted Hartree–Fock orbitals, in x2c-TZVPPall, plus MP2's change on going to x2c-QZVPPall with added diffuse functions. Hf to Hg instead have cc-pwCVTZ-PP and cc-pwCVQZ-PP, with core potentials. The valence is correlated, with any shells just under it, and the rest is frozen. It isn't extrapolated to a complete basis.", "thermal_terms": "An ideal gas at 1 bar, of rigid rotors with PBE0-D3(BJ)'s unscaled harmonic vibrations. The entropy of modes under about 100 cm⁻¹ is damped by Grimme's formula. Only one conformer counts, so entropies and free energies of floppy molecules are rough. All the methods share these terms, and the spin–orbit shift.", "charges_and_bond_orders": "Intrinsic charges and spin populations come from the DFT code's own form of intrinsic atomic orbitals, and bond orders are Wiberg–Mayer indices in similar orbitals.", "spin_orbit_coupling": "Only degenerate radicals' first-order lowering is counted, from their PBE0 orbitals, or for a free atom from the DFT code's built-in PBE atom."}, "check_against_measurements": "This reaction counts as unchecked, as the check had too few cases like it. On 36 measured main-group bond enthalpies (nearly all to H, halogens or alkyls, and none of them to Ga or In), ωB97M-V is off by a mean of 10 kJ/mol (3.1%), and passes the marks that were set beforehand.", "check_of_the_search": "Of 139 random reactions that were searched again, with 2.5 times the effort and other random starts, 0 of 263 species and 2 of 32 saddles came out over 4 kJ/mol lower. The largest fall in a barrier was 41 kJ/mol (13%). The reaction enthalpies moved by a mean of 0.1 kJ/mol (0.04%). That leaves out 1 whose repeat hadn't ended.", "products_less_reactants": {"enthalpy_at_298_K_kJ_per_mol": {"ωB97M-V": 450.1, "PBE0-D3(BJ)": 431.8, "r²SCAN-D4": 411.7, "ωB97M(2)": 447.2, "CCSD(T)": 438.8}, "agreement": "The 5 values agree on its sign. They span 38 kJ/mol, or 9% of ωB97M-V's.", "its_parts_kJ_per_mol": {"ωB97M-V electronic energy": 468.1, "spin–orbit shift": 0.0, "PBE0-D3(BJ) zero-point energy": -23.9, "heating to 298 K": 6.0}, "PBE0-D3(BJ)_entropy_at_298_K_J_per_mol_K": 164, "ωB97M-V_Gibbs_energy_at_1_bar_kJ_per_mol": {"298 K": 401, "500 K": 367, "700 K": 333}, "D3(BJ)_dispersion's_part_of_PBE0's_value_kJ_per_mol": 4.4}, "the_broken_bond_in_PBE0-D3(BJ)": {"ligand": "Me", "distances_Å": {"B–C": 1.562}, "bond_order": 1.01, "relaxed_force_constant_N_per_m": 379, "ligand's_intrinsic_charge_e": -0.15, "ligand's_Bader_charge_e": -0.66, "electronic_energy_to_part_the_unrelaxed_fragments_kJ_per_mol": 491, "their_relaxation_afterwards_kJ_per_mol": {"the rest": -4, "the ligand": -38}}, "ceilings_on_the_rate": {"method": "A rough ceiling, as no path was searched: the equilibrium constant, times the rate at which the two products would rejoin if every collision of hard spheres 5 Å across did so, and at most kT/h. A barrier to rejoining, a change of spin or the need to line up makes the real rate lower, perhaps by powers of ten. It's the forward rate alone, in the high-pressure limit, so a small molecule at a reactor's pressure can be far slower, and a surface far faster. The rates aren't checked against measurements, and an error of 10 kJ/mol changes one 8-fold at 300 °C. The methods share their entropies, whose error can be tenfold too, and isn't in the spread.", "200 °C": {"log10_of_the_rate_per_s": {"ωB97M-V": -31.0, "PBE0-D3(BJ)": -29.0, "r²SCAN-D4": -26.7, "ωB97M(2)": -30.7, "CCSD(T)": -29.7}, "spread_across_methods_in_powers_of_ten": 4.2, "in_ωB97M-V": {"set_by": "the products' parting", "ΔH_kJ_per_mol": 451, "log10_of_the_prefactor_of_exp(−ΔH/RT)_per_s": 18.8}}, "300 °C": {"log10_of_the_rate_per_s": {"ωB97M-V": -22.3, "PBE0-D3(BJ)": -20.6, "r²SCAN-D4": -18.8, "ωB97M(2)": -22.0, "CCSD(T)": -21.3}, "spread_across_methods_in_powers_of_ten": 3.5, "in_ωB97M-V": {"set_by": "the products' parting", "ΔH_kJ_per_mol": 451, "log10_of_the_prefactor_of_exp(−ΔH/RT)_per_s": 18.8}}, "400 °C": {"log10_of_the_rate_per_s": {"ωB97M-V": -16.2, "PBE0-D3(BJ)": -14.8, "r²SCAN-D4": -13.2, "ωB97M(2)": -16.0, "CCSD(T)": -15.3}, "spread_across_methods_in_powers_of_ten": 3.0, "in_ωB97M-V": {"set_by": "the products' parting", "ΔH_kJ_per_mol": 450, "log10_of_the_prefactor_of_exp(−ΔH/RT)_per_s": 18.7}}}, "species": [{"species": "BMe2F", "name": "fluorodimethylborane", "formula": "C2H6BF", "spin": "singlet", "starts_relaxed": {"by the learned potential": 16, "by DFT, until clearly higher": 1}, "in_PBE0-D3(BJ)": {"bonds_to_the_centre": [{"ligand": "Me", "count": 2, "distances_Å": {"B–C": 1.562}, "bond_order": 1.01, "relaxed_force_constant_N_per_m": 379, "ligand's_intrinsic_charge_e": -0.15}, {"ligand": "F", "count": 1, "distances_Å": {"B–F": 1.338}, "bond_order": 1.0, "relaxed_force_constant_N_per_m": 609, "ligand's_intrinsic_charge_e": -0.35}], "angles_degrees": {"C–B–C": [125], "C–B–F": [117, 118]}, "centre's_charge_e": {"intrinsic": 0.64, "Bader": 2.16}, "dipole_moment_D": 1.4, "highest_filled_level_eV": -8.7, "orbital_gap_eV": 8.48, "zero_point_energy_kJ_per_mol": 208.5, "entropy_at_298_K_J_per_mol_K": 305, "strongest_harmonic_infrared_bands_[cm⁻¹,km/mol]": [[956, 42], [1177, 78], [1286, 64], [1349, 412], [3145, 26]], "atoms_Å": "B 0.000 0.000 0.000; C 1.130 -0.659 -0.853; H 1.993 -0.005 -0.988; H 0.724 -0.857 -1.853; H 1.457 -1.623 -0.459; C -1.028 -0.779 0.881; H -0.557 -0.980 1.852; H -1.940 -0.213 1.077; H -1.283 -1.755 0.463; F -0.095 1.334 -0.031"}}, {"species": "BMeF", "name": "fluoro(methyl)boron", "formula": "CH3BF", "spin": "doublet", "⟨S²⟩_in_ωB97M-V": 0.751, "starts_relaxed": {"by the learned potential": 24, "by DFT, until clearly higher": 3}, "in_PBE0-D3(BJ)": {"bonds_to_the_centre": [{"ligand": "Me", "count": 1, "distances_Å": {"B–C": 1.553}, "bond_order": 1.07, "relaxed_force_constant_N_per_m": 367, "ligand's_intrinsic_charge_e": -0.13}, {"ligand": "F", "count": 1, "distances_Å": {"B–F": 1.311}, "bond_order": 1.1, "relaxed_force_constant_N_per_m": 686, "ligand's_intrinsic_charge_e": -0.32}], "angles_degrees": {"C–B–F": [123]}, "centre's_charge_e": {"intrinsic": 0.45, "Bader": 1.5}, "centre's_intrinsic_spin_population": 0.88, "dipole_moment_D": 1.48, "highest_filled_level_eV": -5.75, "orbital_gap_eV": 4.5, "zero_point_energy_kJ_per_mol": 106.3, "entropy_at_298_K_J_per_mol_K": 274, "strongest_harmonic_infrared_bands_[cm⁻¹,km/mol]": [[984, 44], [1290, 21], [1365, 256], [1450, 13], [3098, 7]], "atoms_Å": "B 0.000 0.000 0.000; C 1.257 0.598 -0.689; H 2.099 -0.067 -0.459; H 1.168 0.627 -1.774; H 1.503 1.593 -0.305; F -0.390 0.340 1.205"}}, {"species": "Me", "name": "methyl radical", "formula": "CH3", "smiles": "[CH3]", "spin": "doublet", "⟨S²⟩_in_ωB97M-V": 0.753}], "run_times": ["search over shapes, conformers and spins, with the learned potential OrbMol-v2, 3 runs (4 to 10 atoms): 14 to 29 s each on 4 vCPUs (AMD EPYC).", "PBE0-D3(BJ) relaxations and vibrations, in the DFT code, 3 runs (4 to 10 atoms): 14 to 60 s each on 4 vCPUs (AMD EPYC, Intel Xeon).", "single points in four functionals, with PBE0's charges and bond orders, in the DFT code, 3 runs (4 to 10 atoms): 15 to 55 s each on 4 vCPUs (AMD EPYC).", "CCSD(T) in a triple-zeta basis, and MP2 in a quadruple-zeta one, in the DFT code (10 atoms): 22 s on 8 vCPUs (AMD EPYC).", "CCSD(T) in a triple-zeta basis, and MP2 in a quadruple-zeta one, in the DFT code, 2 runs (4 to 6 atoms): 4 to 25 s each on 4 vCPUs (AMD EPYC).", "PBE0-D3(BJ) single points of the two unrelaxed fragments, in the DFT code (6 atoms): 5 s on 4 vCPUs (AMD EPYC)."]}